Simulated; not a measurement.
{"film": "amorphous In–Ga–Zn oxide (In:Ga:Zn = 4:2:3)", "defect": "one added H", "series": "Added H atoms in amorphous In–Ga–Zn oxide (In:Ga:Zn = 4:2:3), from site to site", "method": "Plane-wave PAW DFT in our DFT code, at the one k-point (¼, ¼, ¼) and at the film's own fixed lattice. r²SCAN found the structures, with the middle of a smooth cutoff at 330 eV in the searches and then at 540 eV. HSE06, DD-PBE0 and HISS are single points at those structures, at 510 eV. DD-PBE0 has 1/ε∞ = 0.267 of exact exchange, by the film's calculated ε∞, and HISS is a double range-separated hybrid. An even number of electrons was relaxed without spin, and then tested for a lower magnetic state in r²SCAN, but in the hybrids only at saddles with a narrow gap. \"HSE06, relaxed\" is no single point, but has each structure converged again in HSE06. At each charge DFT relaxed starting structures about the site, and for a full shell that stayed there a learned potential proposed more. The lowest form at the site was taken, which needn't be the lowest in the cell. Where hops were searched, it then settled, step by step, into any lower minimum that it reaches with its electrons kept, either over less than 0.2 eV or, if that minimum is no hop away, by a way no higher than its lowest hop. Values are for the settled form unless they say otherwise. H was searched throughout one sphere, of radius 3.5 Å about an O, so its forms lie at different places. At +1 it's a hydroxyl. At −1 it was searched as H⁻ on metal, and separately as a hydroxyl beside two electrons that metals trap within 4.2 Å of the H, and a level takes the lower of those in each method unless it says otherwise. That second search mostly began by drawing two metals together as the O between them made way. It had no learned potential, hops or settling, so how fast its form arises is unknown, and charge 0 wasn't started from it. A formation energy has the Fermi level at the conduction edge, counts O from ½O₂ and H from ½H₂ at rest, and has Kumagai and Oba's correction for a charge's images. A level (q/q′) is the Fermi level at which those charges tie. Levels are counted from the same method's conduction edge in the perfect cell, with its atoms at rest, so a negative one is in the gap and a positive one in the band. That edge is at Γ, from a 2×2×2 mesh. Electrons that spread over more than a quarter of the atoms are the band's, and give no value. Atoms' shares and charges, lengths and harmonic wavenumbers are r²SCAN's. A free energy adds the ideal gas and three modes for each atom that comes or goes, and no other change in the film's vibrations or edges. To see whether the glass itself had relaxed, each full shell's form was undone, with any missing O put back in the best of up to 25 holes. A form one hop away wasn't, and may include such a gain. It's the end of one of the lowest few hops, and others may end lower. In, Ga and Zn count as bonded to O within 2.65, 2.35 and 2.5 Å, and to H within 2.45, 2.2 and 2.25. A bond to O is broken or made if it passes that by 0.15 Å on both sides. Coordinates are in Å from the O, the vacant site, the H or the middle of two H.", "film's_making": "The film is modelled by 6 cubic, periodic and stoichiometric cells of 168 atoms, with no surface and no hydrogen of their own. A learned potential cooled each from a melt, at 10 K/ps from 1,900 to 700 K, at no pressure. 2 more of this film's cells were dropped for beginning to crystallise. r²SCAN relaxed the cells to zero pressure, though a cube keeps a shear stress of about 1 GPa, and aged them: it put a vacancy (neutral, and +2) or a proton at each O, or a hydride beside each metal atom, relaxed, undid that and relaxed again, and kept any form that was over 0.04 eV lower with no O–O or metal–metal bond. A wider search can still find lower ones. A sputtered or ALD film isn't made so, and its structure may differ.", "known_errors": "At 34 sites r²SCAN's search was repeated with twice the effort and another seed. Of their 60 forms, 49 kept their energy within 0.05 eV. Seven came out lower, by up to 0.4 eV (about 30% of r²SCAN's gap), and four higher, by up to 0.75. Forms in five compositions were relaxed again in cells eight times as large, in r²SCAN at the lower cutoff and with no new search. Some bare vacancies then gave their electrons to the band, and fell by 0.4 to 1.5 eV (30% of r²SCAN's gap or more), so the small cell can hold forms that a film wouldn't. They were all three neutral ones whose filled level lay within 0.3 eV of the conduction edge, three of 13 from there to 0.7, and seven of nine at +1 within 0.6, but none of 13 deeper forms. With electrons kept at the defect, 39 levels moved by 0.05 eV (root mean square; 4% of that gap), and 81 formation energies by 0.06, but 20 others, in which more than five atoms move over 0.5 Å, by 0.18 (15%). At the same structures, 16 r²SCAN levels differed in VASP by 0.04 eV, and 40 formation energies by 0.07 (root mean squares; 3 and 5% of the gap). From each method's conduction edge, 29 levels lay on average 0.57 eV higher in r²SCAN than in the RPA with G₀W₀'s edge, and 0.40 higher in HSE06 (19 and 14% of G₀W₀'s gap). DD-PBE0's and HISS's differed from the RPA's by 2 and 5% of it (root mean squares), though their gaps are 17% wider. Those tests were made before the hydroxyl was searched at −1. With about twice the starts its energy stayed within 0.05 eV at 17 of 24 sites, fell at six, by up to 0.3 eV (about 25% of r²SCAN's gap), and rose at one, by 0.4. A site then also starts from the whole cell's other minima, which lowered about one in eight, by a median of 0.3 eV and up to 1.2. Others may be missed by as much. In cells eight times as large, 20 forms with two electrons trapped beside one H were relaxed again too. Five of the nine whose filled level lay over r²SCAN's conduction edge or within 0.3 eV of it gave them to the band, but none of 11 deeper ones. With their electrons kept, their levels moved by 0.05 eV (root mean square; 3% of r²SCAN's gap). With the hydroxyl, 13 r²SCAN levels differed in VASP by 0.02 eV (2% of the gap), and 11 lay on average 0.57 eV over the RPA's, HSE06's 0.36 over, DD-PBE0's 0.04 under and HISS's 0.06 over (19, 12, 1 and 2% of G₀W₀'s gap). The correction for images puts its whole charge at the H, which by a model of two point charges lowers its level by about 0.02 eV.", "lab_check": "We found no measured thermodynamic level or formation energy of this defect in an amorphous film, so those and their trends with composition are unchecked. r²SCAN and HSE06 make H a shallow donor in crystalline ZnO, In₂O₃ and β-Ga₂O₃, as H or muonium is observed to be, while DD-PBE0 and HISS put its (+1/−1) level 0.3 eV under β-Ga₂O₃'s conduction edge. In dense amorphous InGaZnO₄ each method makes the lowest H⁺ stabler than the lowest H⁻ up to the conduction edge, in all eight cells, and in HSE06 no neutral atom was stable at any of 58 sites, as measured carriers and muons imply. A hydroxyl beside two trapped electrons, which was searched after that check, is stabler than the cell's lowest H⁺ at the edge in one of them in DD-PBE0 and HISS, and in none in r²SCAN or HSE06. With no bar set, H⁻'s filled level there (at the 50 or so sites where it stood out from the valence band) was on average 27% shallower in HSE06 than a measured state that grows with H but may be OH's, and 3 to 6% deeper in HISS and DD-PBE0. Five of hydrogen's harmonic wavenumbers in crystalline ZnO and In₂O₃ were 5.3% from measured ones in r²SCAN (root mean square, with the stretches' anharmonicity taken out), which just misses our bar of 5%. HSE06's gap of amorphous InGaZnO₄ is 21% under measured ones, and DD-PBE0's and HISS's are 8 to 9% over.", "cell": {"atoms": "In32 Ga16 Zn24 O96", "side_Å": 13.0, "film's_density_g/cm³": 6.04}, "site": "cell 3, site 76, an O that was chosen at random, apart from its cell's others", "cell's_gap_eV": {"r²SCAN": 1.14, "HSE06": 2.24, "DD-PBE0": 3.1, "HISS": 3.12, "HSE06, relaxed": 2.34}, "calculated_static_permittivity_in_the_correction": 13.1, "charges": [{"charge": "+1", "starting_structures": "57, of which 19 went to another place or bonding", "hydrogen_is": "a hydroxyl", "hydrogen": [{"nearest_O_Å": 1.005, "next_O_Å": 1.69, "between_those_O_Å": 2.68, "nearest_O's_metals": "Zn at 1.97 Å (4 O), In at 2.15 Å (5 O), Zn at 2.24 Å (4 O)", "Bader_charge_e": 0.62}], "from_the_chosen_site_Å": 2.91, "film's_change": {"furthest_move": "O by 0.40 Å"}, "atoms_within_3.5_Å_xyz": "H 0.00 0.00 0.00; O 0.84 0.49 -0.28; O -1.18 -1.04 0.61; Zn 0.36 0.05 -2.42; In 2.18 -0.16 1.27; Zn 0.87 2.44 -0.06; In -1.28 -0.11 2.39; O -1.51 0.33 -2.32; O -1.08 2.62 -0.13; Ga -2.15 1.62 -1.23; O 0.45 1.04 2.74; O 1.15 -1.69 2.16; In -0.24 -2.90 1.00; Zn -2.92 -1.17 -0.37; O 1.80 -1.25 -2.33; O 0.03 -3.03 -1.17", "H's_wavenumbers_cm⁻¹": [2948, 1195, 1000], "formation_energy_eV": {"r²SCAN": -1.09, "HSE06": -0.92, "DD-PBE0": -0.56, "HISS": -0.57, "HSE06, relaxed": -0.89}, "of_which_the_images'_correction_in_r²SCAN_eV": 0.12, "a_lower_form_one_hop_away": {"hop": "the proton moves to another O", "barrier_in_r²SCAN_eV": 0.71, "formation_energy_eV": {"r²SCAN": -1.26, "HSE06": -1.07, "DD-PBE0": -0.7, "HISS": -0.64, "HSE06, relaxed": -1.04}}, "to_add_for_a_free_energy_eV": {"for its H, against 0.05 bar of H₂": {"100 °C": 0.44}}}, {"charge": "0", "searched_without": "any start from the hydroxyl beside trapped electrons, which with one electron may be a form too, and the lowest", "starting_structures": "2, of which 1 trapped their charge elsewhere in the film and 1 gave electrons to the conduction band", "no_form": "r²SCAN found none here, and the hybrids weren't tried."}, {"charge": "−1", "searched_as": "H⁻ on metal", "starting_structures": "45, of which 5 went to another place or bonding and 9 gave electrons to the conduction band", "hydrogen_is": "H on metal", "hydrogen": [{"nearest_O_Å": 2.384, "its_metals": "In at 1.77 Å (5 O), In at 2.18 Å (4 O)", "Bader_charge_e": -0.43}], "from_the_chosen_site_Å": 2.02, "film's_change": {"furthest_move": "O by 0.80 Å", "move_over_0.5_Å": "3 O and 2 Zn", "bonds_broken": "2 In–O, 1 Ga–O and 1 Zn–O", "bonds_made": "1 Zn–O"}, "atoms_within_3.5_Å_xyz": "H 0.00 0.00 0.00; In 0.53 1.17 1.23; In -1.70 0.62 -1.21; Zn 1.90 -1.41 -0.21; O 0.97 -1.16 -1.84; O -2.36 -0.43 0.49; In -1.06 -1.94 1.08; O -0.09 1.93 -1.64; O 0.27 -0.72 2.56; O 2.41 -0.11 1.20; O 0.78 -2.87 0.77; In 1.57 0.60 -2.66; O -1.63 2.21 1.56; O 1.56 2.91 0.39; O -1.49 -2.95 -0.78; O -1.72 -0.47 -2.92", "H's_wavenumbers_cm⁻¹": [1558, 834, 780], "highest_filled_Kohn–Sham_level_with_over_8%_on_H,_where_near_or_over_the_valence_edge_eV": {"r²SCAN": -1.09, "HSE06": -2.01, "DD-PBE0": -2.85, "HISS": -2.85, "HSE06, relaxed": -2.03}, "formation_energy_eV": {"r²SCAN": 1.54, "HSE06": 1.35, "DD-PBE0": 0.98, "HISS": 1.03, "HSE06, relaxed": 1.33}, "of_which_the_images'_correction_in_r²SCAN_eV": 0.09, "to_add_for_a_free_energy_eV": {"for its H, against 0.05 bar of H₂": {"100 °C": 0.31}}}, {"charge": "−1", "searched_as": "a hydroxyl beside two trapped electrons", "starting_structures": "103, of which 63 gave electrons to the conduction band, 7 went to another place or bonding and 6 trapped their charge elsewhere in the film. The structure given was relaxed from a minimum of another search in this cell", "hydrogen_is": "a hydroxyl", "hydrogen": [{"nearest_O_Å": 0.994, "next_O_Å": 1.78, "between_those_O_Å": 2.74, "nearest_O's_metals": "Zn at 2.13 Å (3 O), In at 2.30 Å (4 O), In at 2.42 Å (6 O)", "Bader_charge_e": 0.6}], "trapped_electrons": {"of_the_highest_filled_level": "Zn with 3 O has 17% (and gains 0.41 e), In with 4 O has 16% (and gains 0.64 e)", "closest_of_those_metals": "Zn–In at 2.80 Å, against 3.61 in the perfect film"}, "from_the_chosen_site_Å": 3.46, "film's_change": {"furthest_move": "O by 2.60 Å", "move_over_0.5_Å": "3 O", "bonds_broken": "3 In–O and 1 Zn–O", "bonds_made": "3 In–O and 1 Zn–O"}, "atoms_within_3.5_Å_xyz": "H 0.00 0.00 0.00; O -0.47 0.84 0.23; O 1.24 -1.09 -0.68; In 1.07 1.70 -1.41; Zn 0.10 1.03 2.28; O -0.60 0.63 -2.42; O -0.75 -2.19 1.26; In -2.27 0.72 -1.21; Ga 0.18 -2.68 -0.29; Zn -2.21 -0.96 1.42; Ga 2.92 -0.52 -0.07; O 2.71 1.39 0.09; O -0.52 -2.46 -2.01; O -1.72 0.45 2.72; In 1.08 -1.25 -2.88; O -3.36 -0.56 -0.07", "H's_wavenumbers_cm⁻¹": [3173, 1055, 978], "trapped_electrons'_Kohn–Sham_level_eV": {"r²SCAN": -0.45, "HSE06": -1.06, "DD-PBE0": -1.84, "HISS": -1.6, "HSE06, relaxed": -1.09}, "formation_energy_eV": {"r²SCAN": 0.53, "HSE06": 0.37, "DD-PBE0": 0.02, "HISS": 0.18, "HSE06, relaxed": 0.34}, "of_which_the_images'_correction_in_r²SCAN_eV": 0.07, "to_add_for_a_free_energy_eV": {"for its H, against 0.05 bar of H₂": {"100 °C": 0.44}}, "relaxed_at_+1,_in_r²SCAN_at_the_lower_cutoff": {"over_the_form_given_at_+1_eV": 1.27, "film's_furthest_atom_from_its_first_place_Å": 2.48}}], "level_(+1/−1)_from_the_conduction_edge_eV": {"r²SCAN": 0.81, "HSE06": 0.64, "DD-PBE0": 0.29, "HISS": 0.38, "HSE06, relaxed": 0.61}, "that_level_with_each_form_at_−1_eV": {"searched as H⁻ on metal": {"r²SCAN": 1.32, "HSE06": 1.13, "DD-PBE0": 0.77, "HISS": 0.8, "HSE06, relaxed": 1.11}, "searched as a hydroxyl beside two trapped electrons": {"r²SCAN": 0.81, "HSE06": 0.64, "DD-PBE0": 0.29, "HISS": 0.38, "HSE06, relaxed": 0.61}}, "that_level_with_the_lower_forms_one_hop_away_eV": {"r²SCAN": 0.9, "HSE06": 0.72, "DD-PBE0": 0.36, "HISS": 0.41, "HSE06, relaxed": 0.69}, "stable_charge_at_the_conduction_edge,_before_any_hop": {"r²SCAN": "+1", "HSE06": "+1", "DD-PBE0": "+1", "HISS": "+1", "HSE06, relaxed": "+1"}, "those_methods_agree_on_it": true, "notes": ["In the second form at −1, the film doesn't go back once the defect is undone, but in r²SCAN stays 0.78 eV over where it began."], "note_on_the_runs": "A run of rough relaxations has up to four, with the time of all and the steps of the longest.", "run_times": ["rough r²SCAN relaxations of a search, in our DFT code, 33 runs (168 to 169 atoms): 63 to 709 s each on 8 vCPUs (AMD EPYC).", "relaxations with a learned potential, and not DFT, 2 runs (169 atoms): 5 to 9 s each on one shared H100.", "r²SCAN relaxation and single point, in our DFT code, 6 runs (168 to 169 atoms): 159 to 304 s each on 8 vCPUs (AMD EPYC, Intel Xeon).", "single points in HSE06, DD-PBE0, HISS, with the search for lower states, in our DFT code, 3 runs (168 to 169 atoms): 38 to 54 s each on one H200.", "HSE06 relaxation and single point, in our DFT code, 3 runs (168 to 169 atoms): 21 to 27 s each on one H200.", "r²SCAN force constants by finite differences, in our DFT code, 3 runs (169 atoms): 176 to 583 s each on 8 vCPUs (AMD EPYC, Intel Xeon).", "the molecule H₂ in each method, in our DFT code (2 atoms): 179 s on 8 vCPUs (AMD EPYC).", "rough r²SCAN relaxations of a search, in our DFT code, 29 runs (168 to 169 atoms): 158 to 2,228 s each on 4 vCPUs (AMD EPYC, Intel Xeon).", "single points in HSE06, DD-PBE0, HISS, with the search for lower states, in our DFT code (169 atoms): 54 s on one H100.", "HSE06 relaxation and single point, in our DFT code (169 atoms): 23 s on one H100.", "single points in r²SCAN, HSE06, DD-PBE0, HISS, with the search for lower states, in our DFT code (168 atoms): 120 s on one H200.", "single points in HSE06, with the search for lower states, in our DFT code (168 atoms): 36 s on one H200."]}